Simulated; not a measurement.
{"formula": "Rb4AgAuBi2", "space_group": "C2/m", "property": "Bader charges", "method": {"name": "r²SCAN+rVV10, with Bader's analysis of the density", "program": "our DFT code", "known_error": "In our tests on over 100 crystals, our DFT code's and VASP's mean charges of an element differed by 0.01 e in the median, and by about 0.3 e at most, in perchlorates, where our DFT code's match a calculation with all the electrons."}, "notes": ["A Bader charge is not an oxidation state: in a salt it's usually smaller, and in an alloy it also counts how the atoms share the space.", "Our own script averages the atoms' charges, and gives any maximum of the density on a bond between two like atoms of a non-metal or metalloid to those atoms.", "The values leave out spin–orbit coupling.", "The remaining notes are on the crystal's structure and ground state.", "The gap in r²SCAN+rVV10 is typically 20 to 30% too narrow, by our tests.", "With spin–orbit coupling a gap in r²SCAN+rVV10 is usually too narrow, so it needn't be nearer the real one than the gap without."], "structure": {"cell": {"a": 8.236, "b": 11.052, "c": 6.693, "beta": 90.45}, "sites": [["Rb", "8j", 0.1674, 0.3308, 0.7452], ["Ag", "2a", 0, 0, 0], ["Au", "2c", 0, 0, 0.5], ["Bi", "4i", 0.2659, 0, 0.7514]], "relaxed_in": "r²SCAN+rVV10", "starting_structure": "a calculated one from the Open Quantum Materials Database"}, "values": {"mean_charges_e": {"Rb": 0.72, "Ag": -0.32, "Au": -0.73, "Bi": -0.92}, "mean_basin_volumes_Å3": {"Rb": 31.8, "Ag": 34.6, "Au": 39.0, "Bi": 51.9}}, "ground_state": {"method": "r²SCAN+rVV10", "program": "our DFT code", "energy_above_hull_meV_per_atom": 0, "magnetic_order": "none"}, "run_times": {"this_property": ["Our DFT code, r²SCAN+rVV10 single point with Bader charges (8 atoms, 144 k-points): 40 s on 4 vCPUs (Intel Xeon)."]}}